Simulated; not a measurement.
{"title": "First ligand exchange, on amorphous SiO₂ with 4.1 OH per nm²: SiH(NMe₂)₃ binds at O–H and loses H as H₂", "sort": "first ligand exchange", "process": "Steps of this sort occur in a precursor's half-cycle of atomic layer deposition. These molecules and this surface are one of many combinations that were calculated for comparison, and need not be a working process.", "equation": "O–H* + SiH(NMe₂)₃ → O–Si(NMe₂)₃* + H₂", "notation": "A star marks what is bound to the surface. NMe₂ is dimethylamido.", "surface": "amorphous SiO₂ with 4.1 OH per nm²", "molecules": ["SiH(NMe₂)₃, tris(dimethylamino)silane (3DMAS)", "H₂, hydrogen"], "series": [{"series": "on several surfaces: SiH(NMe₂)₃ binds at X–H and loses H as H₂", "what_changes": "the surface", "here": "amorphous SiO₂ with 4.1 OH per nm²"}, {"series": "on amorphous SiO₂ with 4.1 OH per nm²: Si(NMe₂)₃L binds at O–H and loses L as HL", "what_changes": "the ligand L", "here": "H"}, {"series": "on amorphous SiO₂ with 4.1 OH per nm²: a precursor of Si binds at O–H and loses H as H₂", "what_changes": "the rest of the precursor", "here": "SiH(NMe₂)₃"}, {"series": "on amorphous SiO₂ with 4.1 OH per nm²: SiH(NMe₂)₃ binds at O–H and loses L as HL", "what_changes": "which ligand L reacts", "here": "H"}], "method": {"slab": "The slab was cut from a glass that the learned potential PET-MAD-S 1.6 quenched from the melt, and that r²SCAN+rVV10 relaxed to zero stress. Its lower part is held, and the cut bonds there are capped with H or OH. That potential chose which silanols to condense, and annealed the top, and r²SCAN+rVV10 then chose among several forms. This is one patch of 1.5 nm² of one glass, whose sites differ from each other and from other patches'. It has strained small rings, and hollows about 5 Å deep. For this record DFT relaxed all but the 34 held atoms of the slab's 101 (Si₂₉H₁₂O₆₀), in a periodic cell of 12.05 by 12.04 Å at 91° (1.45 nm²) that is 27.5 Å high. Any DFT that went into making the slab beforehand, as for its lattice constants, was done in our DFT code, another plane-wave PAW code.", "dft": "Plane-wave PAW DFT in VASP 6.6.1, with a cutoff of 500 eV, the Γ point alone, Gaussian smearing of 0.01 eV and a dipole correction. Each gas is one molecule in a box, at the same cutoff. The PAW datasets are VASP's C_GW_new, H_GW, N_GW_new, O_GW_new and Si, whose projectors are applied in real space on slabs. Structures were converged on r²SCAN+rVV10's own forces, to 0.03 eV/Å unless a doubt says otherwise, by our optimiser, in which a learned potential only chooses the next point. Each energy is then a single point from a fresh start, with its total moment held at a whole number. Where a closed shell on a slab had orbitals that polarise easily, or a narrow gap, a start with opposed moments was tried too, and a triplet if that won, if the gap was narrow or, in r²SCAN+rVV10, if one atom had filled and empty levels close together. A molecule with a small gap was tried at other total moments. Other methods began from r²SCAN+rVV10's moments, and on a slab kept an open shell's total. The lowest state is given, and that search can miss a lower one. The values in HSE06-D3(BJ), rev-vdW-DF2 and RPBE are such single points on r²SCAN+rVV10's structures, and not those methods' own minima or saddles. RPBE has no dispersion term, so can put a state that dispersion binds, as it does a large adsorbed molecule, far too high. Short launches in RPBE start each run, seed its spins, and print the charges of r²SCAN+rVV10's orbitals, which they then hold still. Their energies and forces, of which VASP can warn, aren't used.", "search": "Paths were searched with the potential PET-MAD (PET-MAD-S 1.6, learned from r²SCAN without spin), with D3(BJ) added. From 7 choices of reacting atoms it relaxed 224 poses with the bonds half made, tried to climb from 32 of them to saddles, and drove the bonds from 20 other starts, and found 50 paths, repeats included. The choices were of these sorts: at an OH bonded to one Si, with that group's own hydrogen; at an OH bonded to one Si, whose proton is passed on by an OH bonded to one Si. A second learned potential made 192 further searches for saddles and relaxed 200 poses of the adsorbed gas. The path that is given began as the second potential's proposal. 6 of the lowest paths were then tried in DFT. The record gives one that runs downhill from the gas if there is one, and otherwise the lowest, preferring those without side reactions. Each saddle has a negative curvature in DFT, and was followed down on both sides. A lower path, or another reaction altogether, may exist. Any barrier between the gas and the path's start wasn't searched for in DFT.", "clusters": "A value “on a cluster” is the slab's in HSE06-D3(BJ), plus the named method's less HSE06-D3(BJ)'s on C6H23N3OSi2, which is cut from each structure around the reacting atoms, with H on its 3 cut bonds. A gas is its own cluster. Those runs are PySCF's, all-electron and scalar-relativistic (X2C), with density fitting and no counterpoise correction. The functionals are in x2c-TZVPPall with added diffuse functions, and the VV10 and rVV10 terms are evaluated on densities that were converged without them. Whatever the cluster leaves out, such as most of a molecule's binding by dispersion, stays the hybrid's. As a test of the cut, the change from r²SCAN+rVV10 to HSE06-D3(BJ) in the barrier differs by 0.01 eV between cluster and slab, or 1% of that value. In six other cases, ωB97M-V's values on a cluster lay a mean 0.07 eV (6%) from its values on the whole slab in our DFT code, mostly binding more, and 0.19 eV (25%) for one adsorption.", "zero_point_terms": "They are harmonic, from the vibrations of 8 atoms at and around the reacting bonds, with all the others held. Each is for r²SCAN+rVV10's own states, and needn't suit a method whose value is between others. None is given for a value whose free molecule isn't wholly among those atoms. DFT's are from central differences of 0.03 Å, which soften the turning of an X–H, so that a free H₂'s or HF's reads up to about 200i cm⁻¹. "}, "known_errors": ["This sort of step missed our check against measurements. Against 4 measured apparent activation energies, of silanes with silica's OH and of water with Al–CH₃, with zero-point terms added, r²SCAN+rVV10 was off by 0.27 eV on average (31% of their mean size), and too low in 2. On the same structures the error was 0.26 eV (30%) in HSE06-D3(BJ), 0.28 eV (33%) in rev-vdW-DF2, 0.48 eV (56%) in RPBE. Of 5 differences over 0.3 eV between those cases, r²SCAN+rVV10 had the right sign in 3, and was off by 0.45 eV (55%) on average. One reference was measured in supercritical CO₂, and one is our slope through two measured rates. No barrier of a metal precursor, or on a nitride, was checked. As a rough test of energies, one molecule's ligand exchanges in r²SCAN+rVV10 released this share of a whole cycle's measured heat, which includes the film's condensation: 72% for Al₂O₃. These checks, and any counts of repeated searches, are from calculations in our DFT code, another code. On our DFT code's structures for 81 cases, VASP's barriers and energies differed from that code's by a mean 0.016 eV in r²SCAN+rVV10 (1.4% of their mean size), by 0.009 eV or less in HSE06-D3(BJ) and RPBE (under 1%), and by 0.031 eV in rev-vdW-DF2 (3%). In the 38 quickest of 64 cases that were repeated whole, r²SCAN+rVV10's values differed by a median 0.013 eV (1%). But three of those searches ended with another path or site, and had values up to fourfold, or 1.5 eV, apart.", "In 97 random steps of this kind, searched with one potential, a second search with twice the tries found a path more than 0.1 eV lower, or one with no barrier, in 16, where barriers averaged 0.9 eV. Three slower ones hadn't ended, and neither search can find a mechanism that wasn't among its routes.", "In our DFT code, a finer k-mesh moved barriers and reaction energies by under 0.01 eV on average (under 1%), and by 0.17 eV at most.", "Energies are electronic ones, extrapolated to no smearing, with no zero-point, thermal or entropy terms and no spin–orbit coupling. They hold for this slab and coverage, and the slab's size wasn't varied for this case."], "doubts": ["Some of these results are doubtful; see the notes after them."], "reacting_bonds": {"site_and_mechanism": "at an OH bonded to one Si, with that group's own hydrogen", "bonds_to_form": ["H101–H103", "Si102–O100"], "bonds_to_break": ["O100–H101", "Si102–H103"]}, "outcome": "One saddle was found on the path.", "values": [{"quantity": "barrier", "definition": "The energy of the saddle less that of the adsorbed complex. The path itself starts 0.26 eV above the latter, and no barrier between those two was calculated.", "eV": {"r²SCAN+rVV10": 1.75, "HSE06-D3(BJ)": 1.87, "rev-vdW-DF2": 1.69, "RPBE": 1.81, "ωB97M-V on a cluster": 1.86}, "agreement": "The slab's 3 methods with dispersion span 0.18 eV, or 10% of r²SCAN+rVV10's value.", "zero_point_term_to_add_eV": {"r²SCAN+rVV10": -0.12}}, {"quantity": "saddle's energy from the gas", "definition": "The energy of the saddle less that of the reactants apart. It's negative where the saddle lies below the gas's level.", "eV": {"r²SCAN+rVV10": 0.46, "HSE06-D3(BJ)": 0.53, "rev-vdW-DF2": 0.43, "RPBE": 1.98, "ωB97M-V on a cluster": 0.54}, "agreement": "The slab's 3 methods with dispersion agree on the sign, and span 0.10 eV, or 22% of r²SCAN+rVV10's value. RPBE, without dispersion, has the same sign as r²SCAN+rVV10."}, {"quantity": "reverse barrier", "definition": "The energy of the saddle less that of the path's end.", "eV": {"r²SCAN+rVV10": 2.2, "HSE06-D3(BJ)": 2.15, "rev-vdW-DF2": 1.99, "RPBE": 1.99, "ωB97M-V on a cluster": 2.28}, "agreement": "The slab's 3 methods with dispersion span 0.21 eV, or 10% of r²SCAN+rVV10's value.", "zero_point_term_to_add_eV": {"r²SCAN+rVV10": -0.01}}, {"quantity": "largest rise", "definition": "Each method's own largest rise from one state to a later one, between the reactants and the products, among the states that it calculated. In r²SCAN+rVV10 it's from the adsorbed complex to the saddle.", "eV": {"r²SCAN+rVV10": 1.75, "HSE06-D3(BJ)": 1.87, "rev-vdW-DF2": 1.69, "RPBE": 1.98, "ωB97M-V on a cluster": 1.86}, "agreement": "The slab's 3 methods with dispersion span 0.18 eV, or 10% of r²SCAN+rVV10's value.", "zero_point_term_to_add_eV": {"r²SCAN+rVV10": -0.12}}, {"quantity": "adsorption energy", "definition": "The energy of the adsorbed complex less that of the reactants apart. It's negative where the gas binds, before it reacts. Only places near the reacting sites were searched.", "eV": {"r²SCAN+rVV10": -1.29, "HSE06-D3(BJ)": -1.34, "rev-vdW-DF2": -1.26, "RPBE": 0.17, "ωB97M-V on a cluster": -1.32}, "agreement": "The slab's 3 methods with dispersion agree on the sign, and span 0.08 eV, or 6% of r²SCAN+rVV10's value. RPBE, without dispersion, has the opposite sign to r²SCAN+rVV10."}, {"quantity": "reaction energy", "definition": "The energy of the products apart less that of the reactants apart. It's negative where the step releases energy. The surface after was relaxed from this path's end, and may not be in its lowest form.", "eV": {"r²SCAN+rVV10": -1.87, "HSE06-D3(BJ)": -1.77, "rev-vdW-DF2": -1.73, "RPBE": -0.51, "ωB97M-V on a cluster": -1.89}, "agreement": "The slab's 3 methods with dispersion agree on the sign, and span 0.14 eV, or 7% of r²SCAN+rVV10's value. RPBE, without dispersion, has the same sign as r²SCAN+rVV10."}, {"quantity": "reaction energy to the lowest product found", "definition": "The same equation's energy, to the lowest product of a separate search over sites and conformers, which a learned potential proposed and DFT relaxed. No path to that product was calculated. This case's series take this value. Its route or site, before it relaxed: at an OH bonded to one Si, with that group's own hydrogen. In it O92 is bonded to Si71 and Si102; Si102 is bonded to O92, N114, N105 and N123.", "eV": {"r²SCAN+rVV10": -2.14, "HSE06-D3(BJ)": -2.04, "rev-vdW-DF2": -2.04, "RPBE": -0.81}, "agreement": "The slab's 3 methods with dispersion agree on the sign, and span 0.10 eV, or 5% of r²SCAN+rVV10's value. RPBE, without dispersion, has the same sign as r²SCAN+rVV10."}, {"quantity": "reaction energy before anything leaves", "definition": "The energy of the path's end less that of the reactants apart.", "eV": {"r²SCAN+rVV10": -1.74, "HSE06-D3(BJ)": -1.62, "rev-vdW-DF2": -1.56, "RPBE": -0.01, "ωB97M-V on a cluster": -1.74}, "agreement": "The slab's 3 methods with dispersion agree on the sign, and span 0.18 eV, or 10% of r²SCAN+rVV10's value."}, {"quantity": "desorption energy of what leaves", "definition": "The energy of the products apart less that of the path's end. It includes the surface's relaxation afterwards, and no barrier to it was searched for.", "eV": {"r²SCAN+rVV10": -0.13, "HSE06-D3(BJ)": -0.15, "rev-vdW-DF2": -0.17, "RPBE": -0.5, "ωB97M-V on a cluster": -0.15}, "agreement": "The slab's 3 methods with dispersion agree on the sign, and span 0.04 eV, or 31% of r²SCAN+rVV10's value. RPBE, without dispersion, has the same sign as r²SCAN+rVV10.", "zero_point_term_to_add_eV": {"r²SCAN+rVV10": -0.13}}], "rate_constants": {"about": "log₁₀ of rates in s⁻¹ over one saddle at one site, by harmonic transition-state theory. Each takes its method's energies, and r²SCAN+rVV10's quantum vibrations of the atoms that the zero-point terms cover, with those under 50 cm⁻¹ raised to that. The spread is that of the methods with dispersion. It isn't the whole error, since tunnelling, other paths, anharmonic motion and the other atoms' entropy are left out. None is given where a barrier is too low for the theory, or from a molecule that the method binds by under 3kT. They haven't been checked against measurements, and aren't rates of growth or etching.", "tables": [{"of": "From the adsorbed complex over the saddle. The molecule can desorb instead, so this doesn't rank gases by how readily they react.", "rates": [{"celsius": 100, "log10_per_second": {"r²SCAN+rVV10": -9.1, "HSE06-D3(BJ)": -10.7, "rev-vdW-DF2": -8.2, "RPBE": null, "ωB97M-V on a cluster": -10.6}, "spread_in_decades": 2.5}, {"celsius": 200, "log10_per_second": {"r²SCAN+rVV10": -4.3, "HSE06-D3(BJ)": -5.6, "rev-vdW-DF2": -3.6, "RPBE": null, "ωB97M-V on a cluster": -5.5}, "spread_in_decades": 2.0}, {"celsius": 300, "log10_per_second": {"r²SCAN+rVV10": -1.2, "HSE06-D3(BJ)": -2.3, "rev-vdW-DF2": -0.6, "RPBE": null, "ωB97M-V on a cluster": -2.2}, "spread_in_decades": 1.7}, {"celsius": 400, "log10_per_second": {"r²SCAN+rVV10": 1.0, "HSE06-D3(BJ)": 0.1, "rev-vdW-DF2": 1.5, "RPBE": null, "ωB97M-V on a cluster": 0.2}, "spread_in_decades": 1.4}]}]}, "notes": ["HSE06-D3(BJ)'s exact exchange is on VASP's coarser grid (PRECFOCK = Fast). "], "states": {"about": "All of these are r²SCAN+rVV10's, unless a key names another method. An atom's number is its place in the cell, and a bonded neighbour is any atom within about 1.3 times the sum of the covalent radii, which at a saddle can be a mere contact. Energies count from the surface before the step, with any arriving gas far away. An imaginary wavenumber is from DFT's curvature along a direction that the optimiser's model gave, so its size is roughly a lower limit. Stiff vibrations are the harmonic ones above 1300 cm⁻¹, of the atoms around the reacting bonds alone. A slab's gap and edges are those of the whole thin slab at its k-points, surface states and underside included, so they aren't the material's own. Where a molecule has no bound empty level, its LUMO is a state of its box. The dipole is the whole cell's, and is positive where its positive end is on top. Bader's charges are from VASP's smooth valence density, in basins that critic2 found, and in tests lay up to 0.23 e from those of our DFT code (about 6% of Si's, and 10% of H's). ", "in_order": [{"state": "the surface before the step", "is": "a minimum", "lengths_Å": {"O100–H101": 0.96}, "stiff_vibrations_per_cm": [3838], "bonded_neighbours_Å": {"O100": "H101 0.96, Si79 1.63", "H101": "O100 0.96"}, "bader_charges_e": {"O100": -1.49, "H101": 0.7}, "gap_eV": {"r²SCAN+rVV10": 6.2, "HSE06-D3(BJ)": 7.32}, "band_edges_from_the_vacuum_eV": {"r²SCAN+rVV10": {"highest_filled": -8.14, "lowest_empty": -1.94}, "HSE06-D3(BJ)": {"highest_filled": -9.09, "lowest_empty": -1.78}}, "dipole_e_Å": -0.5}, {"state": "the arriving gas", "is": "a molecule of SiC₆H₁₉N₃", "lengths_Å": {"Si102–H103": 1.49}, "stiff_vibrations_per_cm": [2168], "bonded_neighbours_Å": {"Si102": "H103 1.49, N105 1.71, N123 1.72, N114 1.72", "H103": "Si102 1.49"}, "bader_charges_e": {"Si102": 2.98, "H103": -0.67}, "homo_lumo_gap_eV": {"r²SCAN+rVV10": 4.68, "HSE06-D3(BJ)": 5.06}}, {"state": "the adsorbed complex", "is": "a minimum off the path, the lowest that was found with the gas whole, which may lie at another site", "energy_eV": -1.29, "lengths_Å": {"Si102–H103": 1.48, "N114–H101": 1.68, "N105–H93": 1.76}, "stiff_vibrations_per_cm": [2248, 2851], "bonded_neighbours_Å": {"H93": "O92 1.00", "H101": "O100 1.01", "Si102": "H103 1.48, N123 1.69, N114 1.75, N105 1.75", "H103": "Si102 1.48", "N105": "C106 1.46, C104 1.47, Si102 1.75", "N114": "C115 1.46, C113 1.46, Si102 1.75"}, "bader_charges_e": {"H93": 0.68, "H101": 0.67, "Si102": 2.98, "H103": -0.66, "N105": -1.53, "N114": -1.54, "sum over the atoms from the gas": 0.16}, "gap_eV": {"r²SCAN+rVV10": 3.97, "HSE06-D3(BJ)": 4.85}, "dipole_e_Å": 0.0}, {"state": "the path's start", "is": "a minimum", "energy_eV": -1.03, "lengths_Å": {"H101–H103": 1.57, "Si102–O100": 3.4, "O100–H101": 0.98, "Si102–H103": 1.51}}, {"state": "the saddle", "is": "a saddle", "energy_eV": 0.46, "lengths_Å": {"H101–H103": 0.83, "Si102–O100": 2.37, "O100–H101": 1.55, "Si102–H103": 1.83}, "angles_deg": {"O100–H101–H103": 162, "Si102–H103–H101": 79, "H101–O100–Si102": 52, "H103–Si102–O100": 67}, "imaginary_wavenumber_per_cm": 481, "stiff_vibrations_per_cm": [1367, 3184], "bonded_neighbours_Å": {"O100": "Si79 1.60", "H101": "H103 0.83, Si102 1.86", "Si102": "N123 1.68, N105 1.70, N114 1.72, H103 1.83, H101 1.86", "H103": "H101 0.83, Si102 1.83"}, "bader_charges_e": {"O100": -1.51, "H101": 0.23, "Si102": 3.0, "H103": -0.28}, "gap_eV": {"r²SCAN+rVV10": 4.32, "HSE06-D3(BJ)": 5.21}, "dipole_e_Å": 0.05}, {"state": "the path's end", "is": "a minimum", "energy_eV": -1.74, "lengths_Å": {"H101–H103": 0.74, "Si102–O100": 1.67, "O100–H101": 2.96, "Si102–H103": 3.64}, "stiff_vibrations_per_cm": [4348], "bonded_neighbours_Å": {"O100": "Si79 1.62, Si102 1.67", "H101": "H103 0.74", "Si102": "O100 1.67, N123 1.70, N105 1.70, N114 1.74", "H103": "H101 0.74"}, "bader_charges_e": {"O100": -1.64, "H101": 0.02, "Si102": 3.12, "H103": -0.02}, "gap_eV": {"r²SCAN+rVV10": 3.89, "HSE06-D3(BJ)": 4.77}, "dipole_e_Å": -0.12}, {"state": "the surface after the step", "is": "a minimum", "lengths_Å": {"Si102–O100": 1.68}, "bonded_neighbours_Å": {"O100": "Si79 1.62, Si102 1.68", "Si102": "O100 1.68, N123 1.70, N105 1.70, N114 1.74"}, "bader_charges_e": {"O100": -1.64, "Si102": 3.12}, "gap_eV": {"r²SCAN+rVV10": 3.9, "HSE06-D3(BJ)": 4.8}, "band_edges_from_the_vacuum_eV": {"r²SCAN+rVV10": {"highest_filled": -5.28, "lowest_empty": -1.39}, "HSE06-D3(BJ)": {"highest_filled": -5.96, "lowest_empty": -1.16}}, "dipole_e_Å": -0.08}, {"state": "the leaving gas", "is": "a molecule of H₂", "lengths_Å": {"H101–H103": 0.74}, "stiff_vibrations_per_cm": [4378], "bonded_neighbours_Å": {"H101": "H103 0.74", "H103": "H101 0.74"}, "bader_charges_e": {"H101": -0.03, "H103": 0.03}, "homo_lumo_gap_eV": {"r²SCAN+rVV10": 10.86, "HSE06-D3(BJ)": 11.46}}]}, "structures": {"about": "Positions in Å of the reacting groups and the atoms that hold them, with the vacuum along +z. The slab is periodic in its plane, so two bonded atoms may be printed a cell apart. The minima and saddles are r²SCAN+rVV10's.", "the path's start": "Si79 11.15 6.68 14.81; O100 11.07 5.41 15.83; H101 11.79 4.75 15.81; Si102 13.31 3.20 17.11; H103 12.77 3.53 15.73; C104 14.82 1.40 15.73; N105 14.74 2.35 16.82; C106 15.89 2.34 17.70; H107 15.74 1.56 15.14; H108 13.96 1.50 15.06; H109 14.84 0.36 16.09; H110 15.77 3.10 18.47; H111 16.81 2.55 17.14; H112 16.02 1.37 18.19; C113 12.39 1.13 18.71; N114 12.05 2.22 17.80; C115 10.70 2.75 18.03; H116 13.38 0.75 18.48; H117 11.67 0.31 18.60; H118 12.37 1.45 19.76; H119 9.94 1.99 17.81; H120 10.52 3.61 17.39; H121 10.56 3.07 19.07; C122 14.42 5.67 17.41; N123 13.58 4.63 17.98; C124 12.98 4.99 19.25; H125 14.80 5.37 16.43; H126 15.28 5.89 18.05; H127 13.85 6.60 17.28; H128 12.28 5.83 19.14; H129 12.44 4.14 19.67; H130 13.75 5.28 19.97", "the saddle": "Si79 11.22 6.51 14.86; O100 11.22 5.19 15.76; H101 12.06 4.05 15.13; Si102 12.94 3.92 16.77; H103 12.63 3.46 15.03; C104 14.40 1.88 15.49; N105 14.31 2.96 16.45; C106 15.47 2.95 17.35; H107 15.33 1.95 14.91; H108 13.56 1.88 14.79; H109 14.39 0.90 15.99; H110 15.38 3.71 18.12; H111 16.40 3.12 16.79; H112 15.56 1.97 17.84; C113 12.20 1.93 18.46; N114 11.72 3.01 17.57; C115 10.40 3.47 18.02; H116 13.12 1.49 18.06; H117 11.44 1.15 18.52; H118 12.40 2.31 19.47; H119 9.63 2.72 17.80; H120 10.13 4.40 17.55; H121 10.40 3.62 19.11; C122 14.72 6.02 17.02; N123 13.51 5.34 17.46; C124 12.69 6.16 18.34; H125 15.23 5.45 16.24; H126 15.42 6.15 17.87; H127 14.49 7.02 16.63; H128 12.35 7.07 17.83; H129 11.81 5.60 18.68; H130 13.27 6.45 19.22", "the path's end": "Si79 11.29 6.51 14.95; O100 11.36 5.24 15.95; H101 9.56 4.25 13.82; Si102 12.39 4.54 17.07; H103 10.12 4.03 14.27; C104 13.73 3.04 15.23; N105 13.81 4.02 16.30; C106 15.12 3.99 16.93; H107 14.54 3.19 14.51; H108 12.78 3.13 14.69; H109 13.80 2.01 15.61; H110 15.13 4.60 17.83; H111 15.89 4.37 16.24; H112 15.41 2.97 17.20; C113 12.24 2.22 18.45; N114 11.49 3.16 17.62; C115 10.09 3.24 18.04; H116 13.26 2.12 18.08; H117 11.77 1.23 18.42; H118 12.28 2.54 19.51; H119 9.52 2.37 17.69; H120 9.61 4.14 17.65; H121 9.99 3.28 19.13; C122 13.69 6.75 18.12; N123 12.80 5.62 18.32; C124 12.09 5.68 19.58; H125 14.20 6.68 17.16; H126 14.45 6.78 18.91; H127 13.14 7.70 18.14; H128 11.46 6.58 19.65; H129 11.46 4.81 19.72; H130 12.81 5.72 20.42"}, "notes_on_the_results": {"doubts": ["The products apart lie below the path's end, so the surface or the molecule has rearranged, and the desorption energy is no plain binding energy."]}, "run_times": ["search for the step's paths with the learned potential PET-MAD and D3(BJ) (130 atoms): 7,018 s on 16 vCPUs (AMD EPYC).", "first guesses at the step's saddles with the learned potential PET-MAD and D3(BJ) (130 atoms): 687 s on 16 vCPUs (AMD EPYC).", "searches for saddles and their ends with a learned potential, and not DFT, 3 runs (130 atoms): 48 to 310 s each on one shared H100.", "relaxations with a learned potential, and not DFT, 2 runs (128 to 130 atoms): 59 to 66 s each on one shared H100.", "checks of the proposed structures with the learned potential PET-MAD and D3(BJ), 2 runs (130 atoms): 61 to 254 s each on 8 vCPUs (AMD EPYC, Intel Xeon).", "search for the lowest product with the learned potential PET-MAD and D3(BJ) (130 atoms): 503 s on 16 vCPUs (Intel Xeon).", "single points of a molecule or a capped cluster in HSE06-D3(BJ), ωB97M-V, r²SCAN+rVV10, in a triple-zeta basis, in PySCF, 3 runs (2 to 29 atoms): 6 to 279 s each on 8 vCPUs (AMD EPYC).", "single points of a molecule or a capped cluster in HSE06-D3(BJ), ωB97M-V, r²SCAN+rVV10, in a triple-zeta basis, in PySCF, 4 runs (33 to 35 atoms): 233 to 257 s each on 16 vCPUs (AMD EPYC, Intel Xeon)."]}